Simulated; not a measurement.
{"formula": "Ti5Ge2Bi", "space_group": "I4/mcm", "property": "electric field gradients and quadrupole couplings", "method": {"name": "r²SCAN", "program": "dft", "known_error": "In our tests on 74 crystals, 83 quadrupole couplings of various elements lay typically 10% from the measured ones, and within 25% four times in five, though small ones can be far off."}, "notes": ["The gradients are for atoms at rest. Vzz is the tensor's principal value of largest size. A coupling is the size of eQVzz/h, for the isotope's tabulated quadrupole moment Q (Stone, IAEA, INDC(NDS)-0833, 2021, and for Bi arXiv:2503.19488). A site's number counts its element's sites in the structure's order. The gradients are calculated with harder PAW data than usual, which can change the gradients at elements other than Bi by about a tenth.", "Spin–orbit coupling is left out, which can move the gradients at and beside Bi. In our tests it moved some heavy elements' by next to nothing, and Bi's in Bi₂Se₃ by over half."], "caution": "Some of these results are doubtful; see the notes after them.", "structure": {"cell": {"a": 6.757, "c": 12.147}, "sites": [["Ti", "4c", 0, 0, 0], ["Ti", "16l", 0.1573, 0.6573, 0.145], ["Ge", "8h", 0.3592, 0.8592, 0], ["Bi", "4a", 0, 0, 0.25]], "relaxed_in": "r²SCAN", "starting_structure": "a guess, made by putting other elements into a known structure and scaling its cell"}, "values": {"sites": {"Ti1": {"Vzz_1e21_V_per_m2": 4.43, "asymmetry": 0.0, "isotope": "49Ti", "quadrupole_coupling_size_MHz": 26.5, "highest_NQR_line_MHz": 5.67}, "Ti2": {"Vzz_1e21_V_per_m2": 1.34, "asymmetry": 0.91, "isotope": "49Ti", "quadrupole_coupling_size_MHz": 7.99, "highest_NQR_line_MHz": 1.56}, "Ge": {"Vzz_1e21_V_per_m2": 8.16, "asymmetry": 0.28, "isotope": "73Ge", "quadrupole_coupling_size_MHz": 38.7, "highest_NQR_line_MHz": 6.41}, "Bi": {"Vzz_1e21_V_per_m2": 14.5, "asymmetry": 0.0, "Vzz_axis": "along c (towards a neighbouring Ti)", "isotope": "209Bi", "quadrupole_coupling_size_MHz": 148, "highest_NQR_line_MHz": 24.7}}}, "ground_state": {"method": "r²SCAN", "program": "dft", "energy_above_hull_meV_per_atom": 45, "magnetic_order": "none"}, "notes_on_the_results": {"notes": ["By Löwdin's projections, Bi's p orbital along the axis of Vzz holds 1.26 electrons, and the two across it 1.29 each on average. These counts move charge from anions to cations, so they compare only between sites with like neighbours, and to about 0.03 electron. In our tests an imbalance of under 0.2 electron followed the gradient poorly.", "At Ti1, Ti2 and Ge, a coarser mesh of k-points may change the gradient by up to a quarter, or by 0.04 × 10²¹ V/m² where it is small.", "Where the asymmetry is near 1, Vzz's sign and axis say little."]}, "run_times": {"this_property": ["r²SCAN single point with electric field gradients, 2 runs (16 atoms, 800 eV cutoff): 18 s (392 k-points) and 31 s (800 k-points) on 16 vCPUs (AMD EPYC).", "r²SCAN single point (16 atoms, 392 k-points): 33 s on 16 vCPUs (Intel Xeon).", "Together these used 22 vCPU-minutes."]}}